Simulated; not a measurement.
{"formula": "La3IrBr3", "space_group": "I4_132", "property": "Bader charges", "method": {"name": "r²SCAN+rVV10, with Bader's analysis of the density", "program": "our DFT code", "known_error": "In our tests on over 100 crystals, our DFT code's and VASP's mean charges of an element differed by 0.01 e in the median, and by about 0.3 e at most, in perchlorates, where our DFT code's match a calculation with all the electrons."}, "notes": ["A Bader charge is not an oxidation state: in a salt it's usually smaller, and in an alloy it also counts how the atoms share the space.", "Our own script averages the atoms' charges, and gives any maximum of the density on a bond between two like atoms of a non-metal or metalloid to those atoms.", "Electrons between the atoms, as in an electride, count as an atom's unless the density has a maximum there.", "The values leave out spin–orbit coupling.", "The remaining notes are on the crystal's structure and ground state.", "A real form can lie above another if it is made at high pressure or temperature. DFT can also misrank two forms, as r²SCAN puts rutile above anatase, and hcp Co above bcc."], "structure": {"cell": {"a": 12.119}, "sites": [["La", "24g", 0.125, 0.1108, 0.3608], ["Ir", "8a", 0.125, 0.125, 0.125], ["Br", "24h", 0.125, 0.384, 0.866]], "relaxed_in": "r²SCAN+rVV10", "starting_structure": "a calculated one from the Materials Project"}, "values": {"mean_charges_e": {"La": 1.53, "Ir": -2.27, "Br": -0.78}, "mean_basin_volumes_Å3": {"La": 23.7, "Ir": 35.1, "Br": 38.3}}, "ground_state": {"method": "r²SCAN+rVV10", "program": "our DFT code", "energy_above_hull_meV_per_atom": 6, "magnetic_order": "none"}, "notes_on_the_results": {"notes": ["The remaining notes are on the crystal's structure and ground state.", "The crystal's relaxation began in space group I4_122 with 28 atoms in the primitive cell, and ended within 0.03 Å of the higher symmetry of space group I4_132.", "The crystal lies 6 meV per atom above another structure of this formula, one from the Materials Project in space group I4_132 too but with its atoms arranged differently."]}, "run_times": {"this_property": ["Our DFT code, r²SCAN+rVV10 single point with Bader charges (28 atoms, 96 k-points): 78 s on 16 vCPUs (Intel Xeon)."]}}